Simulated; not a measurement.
{"formula": "Sc3CrPd12", "space_group": "P4/mmm", "property": "magnetic moments under pressure", "method": {"name": "r²SCAN, from cells of slightly less and more volume with the shape and atoms relaxed, at 0 K", "program": "dft", "known_error": "In our tests of r²SCAN on three strongly magnetic metals, the net moment's fall with pressure was within 12% of the measured one in two of them, but three times too small in YFe₂, and in 29 crystals whose d ln m/d ln V was 1 or more, another meta-GGA found no magnetic order in half, and typically differed by a factor of two in the rest."}, "notes": ["The remaining notes are on the crystal's structure and ground state.", "r²SCAN puts the magnetic metals Cr, Fe and Co too low in energy beside many of their compounds, so one that has been made can seem unstable, most of all where that element is among its competing phases.", "r²SCAN can give a metal moments that are too large, or that the real one lacks, and can choose the wrong order."], "structure": {"cell": {"a": 3.954, "c": 15.838}, "sites": [["Sc", "1a", 0, 0, 0], ["Sc", "2g", 0, 0, 0.2515], ["Cr", "1b", 0, 0, 0.5], ["Pd", "1c", 0.5, 0.5, 0], ["Pd", "1d", 0.5, 0.5, 0.5], ["Pd", "2h", 0.5, 0.5, 0.2526], ["Pd", "4i", 0, 0.5, 0.1262], ["Pd", "4i", 0, 0.5, 0.3783]], "relaxed_in": "r²SCAN", "starting_structure": "a calculated one from the Alexandria database"}, "values": {"log_moment_slope_with_log_volume": 0.55, "hydrostatic_bulk_modulus_GPa": 160}, "ground_state": {"method": "r²SCAN", "program": "dft", "energy_above_hull_meV_per_atom": 7, "magnetic_order": "antiferromagnetic"}, "notes_on_the_results": {"notes": ["With 2% less and more volume (steps of 0.02 in ln V), and the shape and atoms relaxed, in the same magnetic order, the pressure changes by +3.36 and −3.04 GPa, which is a bulk modulus of 160 GPa. Each 1% of volume changes a by 0.34% and c by 0.33%.", "The integral of the spin density's size, which is 0.26 μB per atom, changes by −1.12% when squeezed and by +1.09% when stretched, so d ln m/d ln V is 0.55."]}, "run_times": {"this_property": ["r²SCAN relaxation in a fixed cell, 5 runs (32 atoms, 243 k-points, spin-polarised): from 2.1 min (1 step) to 3.5 min (3 steps) on 16 vCPUs (Intel Xeon), summing to 15 min."]}}